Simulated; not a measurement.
{"formula": "BaCaCoN2", "space_group": "C2/m", "property": "infrared spectrum", "method": {"name": "r²SCAN, from the harmonic vibrations at Γ and the Born charges, with those charges from Berry phases, and with the electronic permittivity in HSE06", "program": "dft", "known_error": "In our tests of r²SCAN on 200 measured infrared and Raman lines of 41 crystals, half of the frequencies were within 1.6% and nine in ten within 7%, soft ones worst, but no intensity was compared with a measurement; none of those tests was on a magnet."}, "notes": ["In our tests HSE06's electronic permittivity was 5% below the measured one in MnO, and 7 to 25% below PBEsol+U's in four oxides.", "By symmetry, the optical modes are 10Ag + 5Bg, seen in Raman spectra alone; and 4Au + 8Bu, seen in infrared spectra alone.", "Only a few kinds of bond are examined in naming a mode's motion, so it may also stretch others.", "The lines are at their harmonic, transverse frequencies. Stability away from Γ wasn't calculated. Intensities are areas, averaged over directions and for a mole of the formula as it's written. A relative one has the largest as 100, and is null where symmetry forbids the line. Brackets give the direction of the field that is absorbed. Only the main shares of the kinetic energy are given.", "The remaining notes are on the crystal's structure and ground state.", "r²SCAN can choose the wrong magnetic order, or give one to a crystal that really has none."], "caution": "The crystal's structure or ground state is in some doubt; see the notes after the results.", "structure": {"cell": {"a": 12.261, "b": 4.959, "c": 8.224, "beta": 130.26}, "sites": [["Ba", "4i", 0.0839, 0, 0.3607], ["Ca", "4i", 0.3094, 0, 0.1632], ["Co", "4i", 0.3733, 0, 0.8794], ["N", "4i", 0.1929, 0, 0.7877], ["N", "4i", 0.4878, 0, 0.8111]], "relaxed_in": "r²SCAN", "starting_structure": "a calculated one, made by putting other elements into a structure from the Materials Project or the Crystallography Open Database and relaxing it with the learned potential PET-OMat"}, "values": {"infrared_active_lines": 12, "strongest_line_cm-1": 500, "its_intensity_km_per_mol": 3389, "total_intensity_km_per_mol": 6415, "highest_polar_longitudinal_frequency_cm-1": 734, "lines": [{"frequency_cm-1": 68, "symmetry": "Bg", "relative_intensity": null, "raman_active": true, "kinetic_energy": "Ba 66%, Co 20%"}, {"frequency_cm-1": 92, "symmetry": "Ag", "relative_intensity": null, "raman_active": true, "kinetic_energy": "Ba 91%"}, {"frequency_cm-1": 104, "symmetry": "Ag", "relative_intensity": null, "raman_active": true, "kinetic_energy": "Ba 98%"}, {"frequency_cm-1": 108, "symmetry": "Bu (⊥ b)", "relative_intensity": 6, "raman_active": false, "kinetic_energy": "Ba 47%, Co 27%, N 15%"}, {"frequency_cm-1": 139, "symmetry": "Bg", "relative_intensity": null, "raman_active": true, "kinetic_energy": "Co 68%, Ba 27%"}, {"frequency_cm-1": 139, "symmetry": "Bu (⊥ b)", "relative_intensity": 6, "raman_active": false, "kinetic_energy": "Ba 47%, Co 31%"}, {"frequency_cm-1": 145, "symmetry": "Au (∥ b)", "relative_intensity": 0, "raman_active": false, "kinetic_energy": "Ba 43%, Ca 30%, Co 18%"}, {"frequency_cm-1": 162, "symmetry": "Au (∥ b)", "relative_intensity": 6, "raman_active": false, "kinetic_energy": "Co 53%, Ca 35%"}, {"frequency_cm-1": 171, "symmetry": "Ag", "relative_intensity": null, "raman_active": true, "kinetic_energy": "Ca 50%, Co 27%, N 16%"}, {"frequency_cm-1": 173, "symmetry": "Bu (⊥ b)", "relative_intensity": 2, "raman_active": false, "kinetic_energy": "Ca 71%, Co 22%"}, {"frequency_cm-1": 203, "symmetry": "Ag", "relative_intensity": null, "raman_active": true, "kinetic_energy": "Ca 61%, Co 36%"}, {"frequency_cm-1": 235, "symmetry": "Bg", "relative_intensity": null, "raman_active": true, "kinetic_energy": "Ca 67%, N 21%"}, {"frequency_cm-1": 254, "symmetry": "Ag", "relative_intensity": null, "raman_active": true, "kinetic_energy": "Ca 75%, Co 19%"}, {"frequency_cm-1": 262, "symmetry": "Bu (⊥ b)", "relative_intensity": 7, "raman_active": false, "kinetic_energy": "Ca 60%, Co 24%, N 16%"}, {"frequency_cm-1": 272, "symmetry": "Bg", "relative_intensity": null, "raman_active": true, "kinetic_energy": "N 84%", "motion": "turns Co₂N₄ groups"}, {"frequency_cm-1": 278, "symmetry": "Ag", "relative_intensity": null, "raman_active": true, "kinetic_energy": "Co 82%", "motion": "bends Co₂N₄ groups"}, {"frequency_cm-1": 286, "symmetry": "Au (∥ b)", "relative_intensity": 3, "raman_active": false, "kinetic_energy": "N 82%, Ca 17%", "motion": "bends Co₂N₄ groups"}, {"frequency_cm-1": 287, "symmetry": "Bg", "relative_intensity": null, "raman_active": true, "kinetic_energy": "N 80%, Ca 19%"}, {"frequency_cm-1": 324, "symmetry": "Bu (⊥ b)", "relative_intensity": 25, "raman_active": false, "kinetic_energy": "N 88%", "motion": "bends Co₂N₄ groups"}, {"frequency_cm-1": 327, "symmetry": "Au (∥ b)", "relative_intensity": 8, "raman_active": false, "kinetic_energy": "N 90%", "motion": "bends Co₂N₄ groups"}, {"frequency_cm-1": 333, "symmetry": "Ag", "relative_intensity": null, "raman_active": true, "kinetic_energy": "N 84%"}, {"frequency_cm-1": 382, "symmetry": "Bu (⊥ b)", "relative_intensity": 14, "raman_active": false, "kinetic_energy": "N 77%, Co 19%", "motion": "stretches Co–N"}, {"frequency_cm-1": 432, "symmetry": "Ag", "relative_intensity": null, "raman_active": true, "kinetic_energy": "N 95%", "motion": "stretches Co–N"}, {"frequency_cm-1": 500, "symmetry": "Bu (⊥ b)", "relative_intensity": 100, "raman_active": false, "kinetic_energy": "N 72%, Co 27%", "motion": "stretches Co–N"}, {"frequency_cm-1": 563, "symmetry": "Ag", "relative_intensity": null, "raman_active": true, "kinetic_energy": "N 85%", "motion": "stretches Co–N symmetrically"}, {"frequency_cm-1": 615, "symmetry": "Bu (⊥ b)", "relative_intensity": 12, "raman_active": false, "kinetic_energy": "N 94%", "motion": "stretches Co–N"}, {"frequency_cm-1": 645, "symmetry": "Ag", "relative_intensity": null, "raman_active": true, "kinetic_energy": "N 99%", "motion": "stretches Co–N symmetrically"}]}, "ground_state": {"method": "r²SCAN", "program": "dft", "energy_above_hull_meV_per_atom": 55, "magnetic_order": "antiferromagnetic"}, "notes_on_the_results": {"notes": ["The Born charges, as means over directions and each element's atoms, are 2.76 for Ba, 2.46 for Ca, 0.77 for Co and −2.99 for N. A line's dipole needn't follow from the mean Born charges, since their principal values run from 2.34 to 3.41 for Ba, from 1.55 to 3.31 for Ca, from −1.98 to 4.69 for Co and from −6.53 to −1.41 for N.", "The remaining notes are on the crystal's structure and ground state.", "Without a U, the gap in r²SCAN of a compound with moments on an open d shell can be several times too narrow."]}, "run_times": {"this_property": ["r²SCAN finite-difference Γ-point phonons with their ground state (10 atoms, 240 k-points, spin-polarised): 9.6 min on 16 vCPUs (AMD EPYC).", "r²SCAN single point with Berry-phase polarisation, 21 runs (10 atoms, 8×8×8 k-mesh, spin-polarised): 19 to 92 s each on 16 vCPUs, summing to 14 min.", "HSE06 single point (10 atoms, 45 k-points, spin-polarised): 48 s on 16 vCPUs (Intel Xeon).", "HSE06 DFPT permittivity and Born charges with their ground state (10 atoms, 45 k-points, further k-points of its own for the field's response, spin-polarised): 5.0 min on 32 vCPUs (Intel Xeon).", "Together these used 9.1 vCPU-hours."]}}